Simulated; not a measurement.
{"formula": "CeVO4", "space_group": "I4_1/amd", "property": "relaxed structure and ground state", "method": {"name": "vdW-DF3-opt2", "program": "VASP 6.6.1", "in_general": "The crystal is relaxed with density functional theory in VASP, a plane-wave PAW code, using vdW-DF3-opt2, a nonlocal van der Waals functional, with spin. DFT starts from a learned potential's guess (PET-MAD or PET-OMat) where that lies near the starting structure, and from the starting structure too where the guess goes far. A few collinear magnetic orders are tried wherever a moment survives, and the relaxation keeps the starting symmetry unless such an order lowers it. All this is at 0 K, for perfectly ordered crystals, without zero-point energy, spin–orbit coupling or a Hubbard U. VASP gives the energies, forces and stresses, and our own optimiser moves the atoms and the cell, with the stress corrected for the finite cutoff.", "caveats": ["This functional's exchange is a GGA's, which makes a magnetic insulator's gap far too narrow, or closes it. In our test rev-vdW-DF2 gave NiCl₂ 1.0 eV, where HSE06 gave 4.2.", "A partly filled f shell can have several states, which VASP didn't search, so this one may not be the lowest. We haven't tested this functional against measurements on such crystals.", "The ground state's runs didn't search the filling of the open d or f shell, so a state of lower energy, perhaps with a gap, may have been missed."]}, "notes": ["Ce's 4f electrons are in the valence. Functionals often place such levels poorly, and we haven't tested vdW-DF3-opt2 on them.", "This functional's exchange is a GGA's, which makes a magnetic insulator's gap far too narrow, or closes it. In our test rev-vdW-DF2 gave NiCl₂ 1.0 eV, where HSE06 gave 4.2.", "A partly filled f shell can have several states, which VASP didn't search, so this one may not be the lowest. We haven't tested this functional against measurements on such crystals."], "structure": {"origin_choice": 2, "cell": {"a": 7.302, "c": 6.449}, "sites": [["Ce", "4a", 0, 0.75, 0.125], ["V", "4b", 0, 0.25, 0.375], ["O", "16h", 0, 0.0677, 0.2036]], "relaxed_in": "vdW-DF3-opt2", "starting_structure": "a measured one from the Crystallography Open Database", "before_relaxation": {"space_group": "I4_1/amd", "origin_choice": 2, "cell": {"a": 7.383, "c": 6.485}, "sites": [["Ce", "4a", 0, 0.75, 0.125], ["V", "4b", 0, 0.25, 0.375], ["O", "16h", 0, 0.0717, 0.2066]]}}, "values": {"volume_Å3_per_atom": 14.33, "density_g_per_cm3": 4.93, "formation_energy_eV_per_atom": -3.142, "band_gap_eV": 0.0, "magnetic_order": "ferromagnetic", "net_spin_moment_μB_per_formula_unit": 1.0, "largest_atomic_spin_moment_μB": 0.72}, "measured": ["Measured at an unlisted temperature: a = 7.383 Å and c = 6.485 Å (Zeitschrift für Naturforschung B 45, 598, 1990; COD 7223689). The relaxed volume is 2.7% smaller. In the measured cell, the relaxed fractional coordinates put every atom within 0.04 Å of its measured place."], "notes_on_the_results": {"notes": ["Relaxed CeVO₄: space group I4_1/amd, 12 atoms in the primitive cell, 14.33 Å³ per atom, 4.93 g/cm³", "Neighbours: Ce has 8 O (4 at 2.37 and 4 at 2.50 Å) [distorted CeO₈ triangular dodecahedron]. V has 4 O at 1.73 Å [VO₄ tetrahedron, angles 101 to 114°]. O has 1 V at 1.73 Å and 2 Ce at 2.37 and 2.50 Å. The shortest Ce–V distance is 3.22 Å, Ce–Ce 3.99 Å and V–V 3.99 Å.", "Formation energy: −3.142 eV per atom, from fcc Ce (space group Fm-3m), bcc V (space group Im-3m) and O₂ molecules.", "Magnetism: ferromagnetic, with a net moment of 1.00 μB per formula unit (μ₀M = 0.136 T). The moments within atomic spheres, whose radii are about 0.4 of each atom's shortest bond and so grow with it, are Ce 0.72, V 0.18 μB.", "This is the lowest state found from 16 collinear starts. On the structure relaxed from parallel spins, rougher runs with fewer k-points give the states these energies in meV per Ce, by the share of Ce–Ce pairs that are opposed: parallel, 0; 1/4 at 3.99 Å and half at 6.09 Å (no moment on V), +28; half at 3.99 Å and half at 6.09 Å (0.1 μB on V), +36; half at 3.99 Å and all at 6.09 Å (no moment on V), +41. With each relaxed and with the full k-points, the best other state lies 28 meV per Ce higher. The list leaves out further states, from +48 up.", "The V ions lie on a symmetry axis with their d level partly filled. Uniform strains that split it led to no clearly lower state, but no run started from a Jahn–Teller distortion that alternates from ion to ion. So vdW-DF3-opt2 could have missed a gap that needs such a distortion, or an order of the orbitals or charges.", "Band gap (vdW-DF3-opt2): none, so it is a metal. The density of states at the Fermi level, averaged over about 0.1 eV, is 1.00 per eV per atom. Its spin polarisation is 100%, in favour of the majority spin. It is a half-metal: the minority spin has a gap of 3.20 eV, with the Fermi level 3.08 eV above the gap's lower edge."]}, "run_times": {"this_calculation": ["VASP, vdW-DF3-opt2 single point, 14 runs (12 atoms): from 82 s (3×3×3 k-mesh, spin-polarised, light settings) to 13 min (72 k-points, spin-polarised, light settings) on 16 vCPUs, summing to 47 min.", "VASP, vdW-DF3-opt2 single point, 8 runs (24 atoms, spin-polarised): from 8.3 min (48 k-points, light settings) to 70 min (64 k-points, light settings) on 32 vCPUs, summing to 3.6 h.", "The learned potential PET-OMat, finite-difference Hessian to precondition DFT's relaxation, 4 runs: from 8 s (24 atoms) to 11 s (12 atoms) on 4 vCPUs, summing to 37 s.", "VASP, vdW-DF3-opt2 relaxation, 3 runs (12 atoms, spin-polarised): from 10 min (5×5×5 k-mesh, 4 steps) to 16 min (256 k-points, 3 steps) on 16 vCPUs (Intel Xeon), summing to 38 min.", "VASP, vdW-DF3-opt2 relaxation (24 atoms, 128 k-points, spin-polarised, 3 steps): 49 min on 32 vCPUs (Intel Xeon).", "VASP, vdW-DF3-opt2 single point with band energies (12 atoms, 256 k-points, bands at 117 k-points, spin-polarised): 16 min on 16 vCPUs (AMD EPYC).", "Together these used 168 vCPU-hours."]}}